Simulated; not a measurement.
{"material": "amorphous Al₃₉Sn₃₉Zn₂₂ oxide", "family": "amorphous oxide semiconductors", "design": {"base": "Zn", "second": "Al", "second_percent": 39, "third": "Sn", "third_percent": 39, "fourth": null, "fourth_percent": 0}, "nominal_atomic_percent": {"Al": 15.09, "O": 61.32, "Sn": 15.09, "Zn": 8.51}, "method": "One cell of this glass, which learned potentials quenched from the melt and DFT then relaxed. One cell's values scatter about the glass's. Springs kept the hot anions from pairing. So fast a quench leaves more disorder than a real glass has, and the composition may really crystallise or unmix. VASP then calculated the cells in r²SCAN+rVV10 at one k-point, without spin. A cell counts as relaxed if no force is over 0.15 eV/Å. A learned potential proposes how the ions follow a strain or a field, and directions in which it slides are pinned. That can leave one cell's modulus a fifth too high. The moduli are Voigt's averages, an upper bound. Neighbours are counted within 1.32 times the cation's usual distance to its three nearest anions, and their means are over the cations. The mean bond length averages each kind of bond's median. The formation energy is from the elements' crystals and molecules, whose runs had their own cutoff and k-meshes, with no correction. The electrons' responses are plain r²SCAN's. The spectrum is of independent electrons on a finer mesh, with the empty bands raised by HSE06's shift. Tauc's line is fitted where α is 30,000 to 200,000 per cm, and no gap is given where it ends well below the cells' lowest transitions. The index is at 633 nm, from ε∞ in a finite field, with that spectrum's dispersion.", "check_against_measurements": {"summary": "Against measurements on dense films and bulk glasses of oxides and oxynitrides, this method's mean error, and its root-mean-square error in a change, were: density 1% low and 5% (45 cases); Young's modulus 18% low and 21% (29 cases); index 1% high and 3% (34 cases); dielectric constant κ 3% low and 37% (76 cases); Tauc gap 13% low and 23% (31 cases, and 1 with no value). Over amorphous materials of all sorts, they were 1% high and 2% for 50 bond lengths, and 1% high and 13% for 53 coordination numbers. No formation energy or thermal conductivity was compared.", "properties": {"density": {"bar": "met", "least_change_taken_as_resolved": "12%"}, "Young's modulus": {"bar": "missed, with an error in a change of 21% (23% among films), against a bar of 11% and 64% for predicting no change", "least_change_taken_as_resolved": "26%"}, "refractive index": {"bar": "missed, with an error in a change of 4.1% among films, against a bar of 3.5% and 19% for predicting no change", "least_change_taken_as_resolved": "7%"}, "dielectric constant κ": {"bar": "missed, with an error in a change of 37% (45% among films), against a bar of 15% and 90% for predicting no change", "least_change_taken_as_resolved": "57%"}, "mean bond length": {"bar": "missed, with an error in a change of 2.7% among films, against a bar of 2% and 22% for predicting no change", "least_change_taken_as_resolved": "4%"}, "mean coordination number": {"bar": "missed, with an error in a change of 13% (15% among films), against a bar of 10% and 69% for predicting no change", "least_change_taken_as_resolved": "17%"}}}, "atoms_in_the_cell": {"Al": 14, "O": 60, "Sn": 15, "Zn": 9}, "density_g_per_cm3": 5.317, "youngs_modulus_gpa": 128.893, "mean_coordination": 5.105, "mean_bond_length_angstrom": 1.975, "formation_energy_ev_per_atom": -2.234, "bulk_modulus_gpa": 113.645, "shear_modulus_gpa": 49.159, "failures": [], "structure_from_the_learned_potential": {"cubic_cell_side_angstrom": 10.518, "positions_angstrom": {"Al": [[6.496, 7.582, 3.72], [7.937, 5.072, 2.338], [7.655, 8.793, 0.921], [2.236, 9.571, 10.08], [5.281, 7.968, 9.198], [1.238, 4.541, 8.232], [6.804, 5.157, 9.916], [10.074, 8.906, 6.815], [4.742, 8.318, 1.293], [7.91, 1.346, 1.166], [8.748, 0.707, 9.296], [2.449, 7.57, 7.437], [0.281, 3.857, 5.168], [4.039, 5.932, 3.289]], "O": [[2.364, 0.585, 0.659], [4.501, 6.93, 10.504], [6.424, 2.147, 0.857], [6.082, 8.694, 0.176], [1.134, 2.861, 9.066], [9.685, 5.144, 5.042], [4.495, 3.947, 6.287], [3.441, 6.862, 4.651], [10.117, 2.307, 4.551], [2.223, 5.654, 7.205], [0.528, 9.197, 0.231], [8.186, 10.342, 0.286], [9.478, 1.803, 8.073], [7.288, 3.856, 3.484], [3.824, 1.902, 9.003], [2.134, 1.859, 3.588], [5.159, 7.148, 2.616], [0.227, 0.021, 6.128], [4.876, 9.983, 2.168], [2.875, 8.479, 1.139], [7.986, 6.606, 3.199], [3.933, 9.411, 9.284], [7.117, 1.362, 8.695], [7.267, 8.95, 2.696], [5.173, 0.766, 6.694], [4.262, 6.954, 7.832], [7.504, 0.545, 5.269], [2.522, 1.594, 6.294], [8.641, 7.477, 0.365], [6.666, 5.017, 1.143], [8.741, 9.908, 7.943], [4.635, 4.291, 3.72], [7.441, 3.368, 6.127], [0.644, 7.112, 3.559], [6.335, 6.519, 5.193], [3.877, 2.628, 1.447], [10.277, 9.903, 3.014], [0.842, 6.711, 1.044], [9.725, 7.624, 8.082], [1.798, 4.357, 4.43], [1.687, 0.048, 8.525], [5.616, 4.122, 9.058], [9.256, 1.938, 0.185], [6.239, 8.783, 7.739], [8.805, 8.378, 5.659], [1.013, 7.852, 6.331], [6.586, 6.604, 8.973], [7.795, 1.196, 2.909], [9.533, 4.624, 1.829], [2.349, 9.785, 3.507], [3.341, 8.995, 6.639], [0.176, 5.352, 9.385], [8.27, 4.26, 9.453], [1.162, 3.498, 1.038], [4.77, 1.473, 3.902], [2.91, 5.554, 2.019], [0.593, 3.574, 6.836], [5.581, 8.943, 4.694], [2.825, 4.69, 9.496], [1.896, 7.67, 9.175]], "Sn": [[4.186, 4.942, 7.963], [10.355, 7.396, 9.925], [1.041, 8.591, 2.156], [8.105, 2.373, 4.551], [6.275, 10.501, 3.635], [3.455, 0.844, 2.356], [3.612, 0.218, 7.719], [9.944, 3.801, 0.024], [3.453, 2.931, 4.852], [0.775, 0.507, 4.271], [2.563, 2.553, 10.462], [6.939, 0.059, 7.147], [0.793, 1.577, 7.46], [2.67, 6.385, 0.218], [9.424, 6.979, 4.507]], "Zn": [[1.053, 4.927, 2.412], [3.509, 8.807, 4.706], [5.587, 3.482, 2.031], [1.724, 6.289, 5.224], [8.018, 3.15, 7.91], [5.61, 2.174, 9.664], [6.19, 4.619, 5.189], [7.872, 7.671, 8.161], [5.331, 7.704, 6.318]]}}, "structure_relaxed_by_dft": {"cubic_cell_side_angstrom": 10.5, "positions_angstrom": {"Al": [[6.478, 7.574, 3.72], [7.921, 5.074, 2.332], [7.647, 8.77, 0.929], [2.234, 9.537, 10.05], [5.297, 7.956, 9.182], [1.243, 4.532, 8.221], [6.798, 5.155, 9.9], [10.064, 8.903, 6.833], [4.727, 8.3, 1.29], [7.913, 1.335, 1.164], [8.752, 0.697, 9.281], [2.445, 7.565, 7.433], [0.269, 3.868, 5.166], [4.027, 5.921, 3.289]], "O": [[2.357, 0.576, 0.647], [4.497, 6.913, 10.481], [6.429, 2.144, 0.856], [6.076, 8.674, 0.186], [1.14, 2.848, 9.044], [9.663, 5.163, 5.069], [4.471, 3.94, 6.28], [3.433, 6.855, 4.65], [10.093, 2.321, 4.546], [2.217, 5.658, 7.202], [0.512, 9.185, 0.222], [8.181, 10.313, 0.285], [9.461, 1.808, 8.049], [7.272, 3.861, 3.478], [3.822, 1.898, 8.981], [2.117, 1.86, 3.57], [5.148, 7.133, 2.615], [0.221, 0.025, 6.105], [4.861, 9.965, 2.164], [2.865, 8.463, 1.135], [7.962, 6.598, 3.207], [3.937, 9.392, 9.26], [7.116, 1.342, 8.687], [7.257, 8.939, 2.702], [5.185, 0.772, 6.688], [4.252, 6.949, 7.834], [7.497, 0.555, 5.264], [2.525, 1.59, 6.273], [8.639, 7.431, 0.445], [6.649, 5.017, 1.141], [8.77, 9.892, 7.934], [4.62, 4.283, 3.713], [7.42, 3.368, 6.124], [0.63, 7.132, 3.567], [6.32, 6.522, 5.201], [3.875, 2.619, 1.439], [10.233, 9.892, 3.001], [0.833, 6.696, 1.051], [9.712, 7.587, 8.074], [1.784, 4.354, 4.417], [1.683, 0.033, 8.498], [5.623, 4.113, 9.037], [9.258, 1.926, 0.183], [6.245, 8.763, 7.715], [8.753, 8.344, 5.716], [1.014, 7.863, 6.326], [6.598, 6.593, 8.94], [7.79, 1.2, 2.906], [9.519, 4.608, 1.843], [2.321, 9.77, 3.491], [3.349, 8.978, 6.621], [0.193, 5.339, 9.389], [8.268, 4.263, 9.447], [1.165, 3.475, 1.047], [4.758, 1.475, 3.896], [2.904, 5.548, 2.017], [0.613, 3.57, 6.822], [5.56, 8.938, 4.678], [2.831, 4.668, 9.487], [1.889, 7.669, 9.167]], "Sn": [[4.19, 4.942, 7.956], [10.312, 7.372, 9.918], [1.027, 8.586, 2.143], [8.081, 2.381, 4.544], [6.264, 10.494, 3.628], [3.443, 0.842, 2.349], [3.618, 0.22, 7.701], [9.935, 3.792, 0.035], [3.442, 2.926, 4.841], [0.75, 0.518, 4.25], [2.56, 2.542, 10.442], [6.953, 0.052, 7.136], [0.795, 1.572, 7.441], [2.66, 6.367, 0.215], [9.393, 6.991, 4.509]], "Zn": [[1.053, 4.9, 2.417], [3.487, 8.806, 4.682], [5.578, 3.481, 2.019], [1.706, 6.286, 5.221], [7.999, 3.152, 7.906], [5.61, 2.165, 9.645], [6.166, 4.62, 5.18], [7.853, 7.582, 7.969], [5.269, 7.714, 6.294]]}}, "run_times": ["melt and quench on the learned potential PET-MAD-S 1.6 (with VASP's single points, to correct its pressure), 6 runs (96 to 103 atoms): 2,092 to 3,452 s each on 16 vCPUs (AMD EPYC, Intel Xeon).", "r²SCAN+rVV10 relaxation in VASP, 6 runs (96 to 103 atoms): 645 to 1,728 s each on 16 vCPUs (AMD EPYC, Intel Xeon).", "r²SCAN response to a field in VASP, 4 runs (96 to 103 atoms): 1,987 to 2,885 s each on 16 vCPUs (AMD EPYC).", "r²SCAN+rVV10 force constants in VASP, 4 runs (96 to 103 atoms): 1,277 to 1,747 s each on 16 vCPUs (AMD EPYC, Intel Xeon).", "r²SCAN+rVV10 elastic constants in VASP, 6 runs (96 to 103 atoms): 1,712 to 3,893 s each on 16 vCPUs (AMD EPYC, Intel Xeon).", "HSE06 levels in VASP, 4 runs (96 to 103 atoms): 241 to 288 s each on 16 vCPUs (AMD EPYC, Intel Xeon).", "r²SCAN optical spectrum in VASP, 4 runs (96 to 103 atoms): 860 to 1,607 s each on 16 vCPUs (AMD EPYC, Intel Xeon)."]}